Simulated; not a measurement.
{"formula": "UBC", "space_group": "Cmcm", "property": "orbital make-up of the electronic states", "method": {"name": "r²SCAN, with Löwdin's projections of the states", "program": "our DFT code", "known_error": "In our tests on 61 crystals, our DFT code and VASP agreed within 0.05 eV on a centre and 1 point on a share nine times in ten, but another choice of orbitals often changes a share by 10 to 60% of itself, and typically moves a centre by 0.1 eV, or by 0.3 for an early metal's d and 0.7 for a metal's p."}, "notes": ["Our DFT code projects the states on free atoms' orbitals, made orthogonal by Löwdin's method, and our own script averages over energy, so counts and shares are approximate.", "A shell's centre is the mean energy of the middle 80% of its filled states, over all its element's atoms, and its marks are the means around their 10% and 90% points. Its count includes its share of the bonds, so a formally empty shell has one too.", "Energies are from the Fermi level, and states are counted down to −12 eV, or −17 for U 6d, B 2p and C 2p. A shell may have gaps between its marks, so its centre is a mean and needn't be a level. Weight in a distant band can pull a mark far out, and the centre too.", "In reality the 5f states of U are much changed by spin–orbit coupling and by correlation, which are left out, so their figures are only a rough guide.", "Densities of states are of both spins, and are converged to about 5%, except beside narrow peaks and in dips. Those at the Fermi level are averaged over about 0.1 eV, so beside a steep edge they take in its tail.", "The rest of the states lies in shells that aren't named, such as most elements' outer s, or in no orbital, as between the atoms. Most metals' empty p shells aren't projected on, so their neighbours' counts and shares take in part of that weight.", "The d shell of U is wide enough to take in part of the neighbours' states, so its weight in the filled states and at the Fermi level can be too high.", "The remaining notes are on the crystal's structure and ground state.", "A partly filled 5f shell has several states in r²SCAN, and a calculation can end in one that is up to 0.1 eV per atom above the lowest, with another gap and another ranking of the magnetic orders. In our tests, r²SCAN's volumes for metals with moments on uranium ran from 4% too small to 7% too large. In our tests against measurement, r²SCAN bound uranium's carbides too weakly, by 0.05 to 0.3 eV per atom, and most where they have least carbon.", "DFT can miss strong correlation in the 5f bands of uranium, so the real states at the Fermi level may be quite different.", "r²SCAN can give a metal moments that are too large, or that the real one lacks, and can choose the wrong order."], "caution": "The crystal's structure or ground state is in some doubt; see the notes after the results.", "structure": {"cell": {"a": 3.658, "b": 12.001, "c": 3.321}, "sites": [["U", "4c", 0, 0.1385, 0.25], ["B", "4c", 0, 0.4649, 0.25], ["C", "4c", 0, 0.3342, 0.25]], "relaxed_in": "r²SCAN", "starting_structure": "a calculated one from the Materials Project"}, "values": {"filled_shells": {"U 6d": {"electrons_per_atom": 2.6, "centre_eV": null, "lower_mark_eV": null, "upper_mark_eV": -0.8}, "U 5f": {"electrons_per_atom": 2.7, "centre_eV": -1.16, "lower_mark_eV": -3.9, "upper_mark_eV": -0.2}, "B 2p": {"electrons_per_atom": 2.2, "centre_eV": null, "lower_mark_eV": null, "upper_mark_eV": -1.2}, "C 2p": {"electrons_per_atom": 2.9, "centre_eV": -3.24, "lower_mark_eV": -6.3, "upper_mark_eV": -1.4}}, "states_at_the_fermi_level_per_eV_per_atom": 0.73, "mean_states_per_eV_per_atom_in_ranges_from_the_fermi_level": {"−1.5 to 0 eV": 0.7, "−0.3 to 0 eV": 0.39, "0 to 0.3 eV": 0.9, "0 to 1.5 eV": 1.59}, "shares_at_the_fermi_level_percent": {"U 5f": 85, "U 6d": 9, "B 2p": 3, "C 2p": 2, "the rest": 2}, "states_at_the_fermi_level_per_eV_per_atom_of_its_element": {"U 6d": 0.2, "U 5f": 1.85, "B 2p": 0.06, "C 2p": 0.035}}, "ground_state": {"method": "r²SCAN", "program": "our DFT code", "energy_above_hull_meV_per_atom": 0, "magnetic_order": "antiferromagnetic"}, "notes_on_the_results": {"notes": ["Part of U 6d lies far down, among the s bands, which pull its lower mark down to −10.5 eV, and can pull its centre too, which comes out at −3.88 eV, so neither is given as a value.", "Part of B 2p lies far down, among the s bands, which pull its lower mark down to −9.5 eV, and can pull its centre too, which comes out at −4.19 eV, so neither is given as a value.", "Within 1.5 eV of the Fermi level the density of states, per eV and atom and averaged over about 0.1 eV, is highest (2.28) at +1.45 eV. Within 1.5 eV of the Fermi level it is lowest (0.30) at −0.20 eV.", "The remaining notes are on the crystal's structure and ground state.", "The ground state's moments on uranium are the spins alone, without the orbital moments that spin–orbit coupling brings. The real moments on uranium, and their order, may be quite different, and in many such metals they vanish."]}, "run_times": {"this_property": ["Our DFT code, r²SCAN single point with density of states (12 atoms, 330 k-points, 2,200-point k-mesh for the density of states, spin-polarised): 82 s on 16 vCPUs (AMD EPYC)."]}}